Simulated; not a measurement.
{"formula": "K2SrFeO4", "space_group": "I-4", "property": "electric field gradients and quadrupole couplings", "method": {"name": "r²SCAN+U (U = 2.5 eV on Fe)", "program": "dft", "known_error": "In our tests on 74 crystals, none a known magnet or with a U, 83 quadrupole couplings lay typically 10% from the measured ones, but small ones can be far off, and in four salts with nearly degenerate d orbitals Fe's Mössbauer splittings were mostly 1.6 to 3 times too large."}, "notes": ["The gradients are for atoms at rest. Vzz is the tensor's principal value of largest size. A coupling is the size of eQVzz/h, for the isotope's tabulated quadrupole moment Q (Stone, IAEA, INDC(NDS)-0833, 2021). A site's number counts its element's sites in the structure's order.", "The gradients are those of the magnetic state, whose order, uneven filling of the orbitals or slight distortion can give a site a gradient or an asymmetry that the structure's symmetry forbids. Where it makes a site's atoms differ, the largest is given. An NQR line leaves out the hyperfine field of that order, which would split it.", "The remaining notes are on the crystal's structure and ground state.", "In our tests on oxides, the gap in r²SCAN with a U missed measured ones by 0.5 eV on average, and was about as often too wide as too narrow.", "r²SCAN+U can choose the wrong magnetic order, or give one to a crystal that really has none."], "caution": "Some of these results are doubtful; see the notes after them.", "structure": {"cell": {"a": 6.104, "c": 7.405}, "sites": [["K", "2a", 0, 0, 0], ["K", "2c", 0, 0.5, 0.25], ["Sr", "2b", 0, 0, 0.5], ["Fe", "2d", 0, 0.5, 0.75], ["O", "8g", 0.1774, 0.2909, 0.6603]], "relaxed_in": "r²SCAN+U (U = 2.5 eV on Fe)", "starting_structure": "a calculated one from the Alexandria database"}, "values": {"sites": {"K1": {"Vzz_1e21_V_per_m2": 2.24, "asymmetry": 0.0, "Vzz_axis": "along c", "isotope": "39K", "quadrupole_coupling_size_MHz": 3.27, "highest_NQR_line_MHz": 1.64}, "K2": {"Vzz_1e21_V_per_m2": 3.33, "asymmetry": 0.0, "Vzz_axis": "along c", "isotope": "39K", "quadrupole_coupling_size_MHz": 4.86, "highest_NQR_line_MHz": 2.43}, "Sr": {"Vzz_1e21_V_per_m2": 5.3, "asymmetry": 0.01, "isotope": "87Sr", "quadrupole_coupling_size_MHz": 39.1, "highest_NQR_line_MHz": 6.51}, "Fe": {"Vzz_1e21_V_per_m2": 7.04, "asymmetry": 0.0}, "O": {"Vzz_1e21_V_per_m2": -6.75, "asymmetry": 0.95, "isotope": "17O", "quadrupole_coupling_size_MHz": 4.18, "highest_NQR_line_MHz": 1.11}}}, "ground_state": {"method": "r²SCAN+U", "program": "dft", "energy_above_hull_meV_per_atom": 66, "magnetic_order": "antiferromagnetic"}, "notes_on_the_results": {"notes": ["Where the asymmetry is near 1, Vzz's sign and axis say little.", "The remaining notes are on the crystal's structure and ground state.", "The electrons with a U may settle in several states, and this is the lowest that a search found in this cell."]}, "run_times": {"this_property": ["r²SCAN+U single point with electric field gradients (32 atoms, 72 k-points, spin-polarised): 39 s on 16 vCPUs (Intel Xeon)."]}}